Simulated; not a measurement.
{"formula": "TaF5", "space_group": "C2/c", "property": "spin–orbit splittings at the band edges", "method": {"name": "r²SCAN with spin–orbit coupling", "program": "dft", "known_error": "In our tests on 11 semiconductors with no atom heavier than tellurium, r²SCAN's split-off energies were typically 5% under the measured ones (in Carrier and Wei, arXiv:cond-mat/0403409), while its gaps are usually too narrow, and its spin splittings have had only one test against measurement (Sakano et al., arXiv:1205.3005)."}, "notes": ["The bands, and so the gap, were made self-consistent with spin–orbit coupling, with no atom moved.", "The crystal has an inversion, which with time reversal keeps every level twofold, so no band's spins are split.", "Coordinates of k are in the reciprocal axes of the conventional cell.", "The remaining notes are on the crystal's structure and ground state.", "The gap of a halide in r²SCAN+rVV10 is typically 25 to 35% too narrow, by our tests.", "With spin–orbit coupling a gap in r²SCAN+rVV10 is usually too narrow, so it needn't be nearer the real one than the gap without."], "caution": "The crystal's structure or ground state is in some doubt; see the notes after the results.", "structure": {"cell": {"a": 9.442, "b": 4.904, "c": 7.615, "beta": 114.48}, "sites": [["Ta", "4a", 0, 0, 0], ["F", "4e", 0, 0.1404, 0.25], ["F", "8f", 0.0932, 0.3172, 0.962], ["F", "8f", 0.1956, 0.1541, 0.6389]], "relaxed_in": "r²SCAN+rVV10", "starting_structure": "a calculated one from the Materials Project"}, "values": {"r²SCAN_gap_without_the_coupling_eV": 5.81, "r²SCAN_gap_with_the_coupling_eV": 5.7, "valence_top_at": "zone-boundary point k = (0.5, 0.5, 0)", "conduction_bottom_at": "zone-boundary point k = (0.5, 0.5, 0)", "valence_spin_splitting_meV": 0, "valence_spin_splitting_coefficient_α_eV_Å": 0, "conduction_spin_splitting_meV": 0, "conduction_spin_splitting_coefficient_α_eV_Å": 0}, "ground_state": {"method": "r²SCAN+rVV10", "program": "dft", "energy_above_hull_meV_per_atom": 78, "magnetic_order": "none"}, "notes_on_the_results": {"notes": ["Without the coupling, the conduction edge at the zone-boundary point k = (1, 0, 0) has three levels within 508 meV. With it, the second pair of levels there lies 293 meV higher than the first, and the third 606 meV higher. The closest fit to one threefold level has a split-off energy of 291 meV. That doesn't count as a value, since levels so far apart may be unrelated, and fit by chance.", "Without the coupling, the valence edge isn't a threefold level that lies clear of the other bands, so it gets no split-off energy.", "The remaining notes are on the crystal's structure and ground state.", "The crystal's relaxation moved far from the starting structure.", "The crystal lies 78 meV per atom above another structure of this formula, a measured one (COD 1528377) in space group C2/m."]}, "run_times": {"this_property": ["r²SCAN single point, 2 runs (12 atoms): 10 s (60 k-points) and 22 s (240 k-points) on 4 vCPUs (Intel Xeon).", "r²SCAN single point with band energies (12 atoms, 60 k-points, bands at 134 k-points): 3 s on 16 vCPUs (AMD EPYC).", "r²SCAN single point with band energies (12 atoms, 60 k-points, bands at 52 k-points): 23 s on 4 vCPUs (Intel Xeon).", "r²SCAN+SOC single point with band energies (12 atoms, 60 k-points, with a search for the band edges over many further k-points): 12 s on 16 vCPUs (Intel Xeon).", "Together these used 7.7 vCPU-minutes."]}}